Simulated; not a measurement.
{"formula": "LaInBi2", "space_group": "P4/mmm", "property": "orbital make-up of the electronic states", "method": {"name": "r²SCAN+rVV10, with Löwdin's projections of the states", "program": "our DFT code", "known_error": "In our tests on 61 crystals, our DFT code and VASP agreed within 0.05 eV on a centre and 1 point on a share nine times in ten, but another choice of orbitals often changes a share by 10 to 60% of itself, and typically moves a centre by 0.1 eV, or by 0.3 for an early metal's d and 0.7 for a metal's p."}, "notes": ["Our DFT code projects the states on free atoms' orbitals, made orthogonal by Löwdin's method, and our own script averages over energy, so counts and shares are approximate.", "A shell's centre is the mean energy of the middle 80% of its filled states, over all its element's atoms, and its marks are the means around their 10% and 90% points. Its count includes its share of the bonds, so a formally empty shell has one too.", "Energies are from the Fermi level, and states are counted down to −12 eV, or −17 for La 5d, In 5s, In 5p, Bi 6s and Bi 6p. A shell may have gaps between its marks, so its centre is a mean and needn't be a level. Weight in a distant band can pull a mark far out, and the centre too.", "Densities of states are of both spins, and are converged to about 5%, except beside narrow peaks and in dips. Those at the Fermi level are averaged over about 0.1 eV, so beside a steep edge they take in its tail.", "The rest of the states lies in shells that aren't named, such as most elements' outer s, or in no orbital, as between the atoms. Most metals' empty p shells aren't projected on, so their neighbours' counts and shares take in part of that weight.", "The d shell of La is wide enough to take in part of the neighbours' states, so its weight in the filled states and at the Fermi level can be too high.", "The f shell of La is empty in the free atom, so its count is mixed in from other states, and its weight in the filled states and at the Fermi level depends much on the projection.", "These states are calculated without spin–orbit coupling, which would split Bi 6p and In 5p."], "structure": {"cell": {"a": 4.318, "c": 6.626}, "sites": [["La", "1a", 0, 0, 0], ["In", "1b", 0, 0, 0.5], ["Bi", "2h", 0.5, 0.5, 0.2457]], "relaxed_in": "r²SCAN+rVV10", "starting_structure": "a calculated one from the Alexandria database"}, "values": {"filled_shells": {"La 5d": {"electrons_per_atom": 2.3, "centre_eV": -1.95, "lower_mark_eV": null, "upper_mark_eV": -0.3}, "La 4f": {"electrons_per_atom": 0.2, "centre_eV": -1.26, "lower_mark_eV": -4.6, "upper_mark_eV": -0.2}, "In 5s": {"electrons_per_atom": 1.5, "centre_eV": -4.62, "lower_mark_eV": -6.1, "upper_mark_eV": -1.3}, "In 5p": {"electrons_per_atom": 1.4, "centre_eV": null, "lower_mark_eV": null, "upper_mark_eV": -0.6}, "Bi 6s": {"electrons_per_atom": 1.7, "centre_eV": -10.62, "lower_mark_eV": -11.6, "upper_mark_eV": -7.1}, "Bi 6p": {"electrons_per_atom": 3.3, "centre_eV": -2.2, "lower_mark_eV": -4.9, "upper_mark_eV": -0.6}}, "states_at_the_fermi_level_per_eV_per_atom": 0.48, "mean_states_per_eV_per_atom_in_ranges_from_the_fermi_level": {"−1.5 to 0 eV": 0.66, "−0.3 to 0 eV": 0.56, "0 to 0.3 eV": 0.51, "0 to 1.5 eV": 0.52}, "shares_at_the_fermi_level_percent": {"Bi 6p": 40, "La 5d": 35, "In 5p": 13, "La 4f": 5, "In 5s": 2, "Bi 6s": 2, "the rest": 3}, "states_at_the_fermi_level_per_eV_per_atom_of_its_element": {"La 5d": 0.67, "La 4f": 0.089, "In 5s": 0.044, "In 5p": 0.25, "Bi 6s": 0.019, "Bi 6p": 0.38}}, "ground_state": {"method": "r²SCAN+rVV10", "program": "our DFT code", "energy_above_hull_meV_per_atom": 88, "magnetic_order": "none"}, "notes_on_the_results": {"notes": ["Part of In 5p lies far down, among the s bands, which pull its lower mark down to −10.8 eV, and can pull its centre too, which comes out at −3.23 eV, so neither is given as a value.", "Part of La 5d lies far down, among the s bands, which pull its lower mark down to −7.7 eV, so that isn't given as a value.", "Within 1.5 eV of the Fermi level the density of states, per eV and atom and averaged over about 0.1 eV, is highest (0.99) at the lower end of that range. Within 1.5 eV of the Fermi level it is lowest (0.44) at +0.80 eV.", "The remaining notes are on the crystal's structure and ground state.", "Another structure of this formula, one built by analogy with a form of LaGaBi₂, in space group P6/mmm, lies 80 meV per atom below the crystal."]}, "run_times": {"this_property": ["Our DFT code, r²SCAN+rVV10 single point with density of states (4 atoms, 384 k-points, 2,250-point k-mesh for the density of states): 44 s on 4 vCPUs (Intel Xeon)."]}}